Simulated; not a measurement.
{"formula": "TiMnNi2Ir2Al2", "space_group": "P-4m2", "property": "relaxed structure and formation energy", "method": {"name": "r²SCAN", "program": "dft", "known_error": "On magnetic metals in our tests, it missed measured formation enthalpies by 0.08 eV per atom and volumes by 2% on average. Its competing phases and elements may have used any of our builds. Put on one zero, their energies agreed within 0.13 meV per atom in nine of ten, but about one magnetic run in fifty ended in another state."}, "notes": ["The values with spin–orbit coupling rest on a further run, with no atom moved and the spins started along c. All the others leave it out.", "The hull is built from a list of measured and predicted phases of these elements, in the same method. Most of those were relaxed by a learned potential and then loosely by DFT, which in a few left the potential's cell as it was.", "In our tests the cohesive energies of 22 transition metals missed by 0.4 eV per atom on average, and a compound carries its elements' errors in proportion.", "The states at the Fermi level are averaged over about 0.1 eV.", "A label such as Al1 counts that element's sites, in the structure's order.", "Our list of phases has no other structure of this formula, so none was compared.", "r²SCAN can give a metal moments that are too large, or that the real one lacks, and can choose the wrong order."], "caution": "Some of these results are doubtful; see the notes after them.", "values": {"formation_energy_eV_per_atom": -0.758, "energy_above_hull_meV_per_atom": 33, "cohesive_energy_eV_per_atom": 5.59, "band_gap_eV": 0.0, "states_at_fermi_level_per_eV_per_atom": 0.39, "unenhanced_sommerfeld_coefficient_mJ_per_K2_per_mol_of_atoms": 0.92, "density_g_per_cm3": 10.31, "volume_Å3_per_atom": 13.26, "magnetic_order": "ferromagnetic", "kind_of_order_is_decided_in_this_method": false, "net_moment_μB_per_formula_unit": 4.82, "formation_energy_with_spin_orbit_eV_per_atom": -0.749, "band_gap_with_spin_orbit_eV": 0.0, "states_at_fermi_level_with_spin_orbit_per_eV_per_atom": 0.39, "dimensions_of_bonding": 3, "is_polar": false, "nearest_neighbours_Å": {"Mn–Ni": 2.56, "Ni–Al": 2.56, "Ir–Al": 2.57, "Ti–Ir": 2.57}, "neighbours": {"Ti": "4 Ir at 2.57 Å, 4 Ni at 2.62 Å and 4 Al at 2.88 Å", "Mn": "4 Ni at 2.56 Å, 4 Ir at 2.61 Å and 4 Al at 2.88 Å", "Ni": "2 Mn at 2.56 Å, 4 Al (2 at 2.56 and 2 at 2.62 Å), 2 Ti at 2.62 Å and 4 Ir at 2.88 Å", "Ir": "2 Ti at 2.57 Å, 4 Al (2 at 2.57 and 2 at 2.61 Å), 2 Mn at 2.61 Å and 4 Ni at 2.88 Å", "Al1": "4 Ir at 2.57 Å, 4 Ni at 2.62 Å and 4 Ti at 2.88 Å", "Al2": "4 Ni at 2.56 Å, 4 Ir at 2.61 Å and 4 Mn at 2.88 Å"}, "lowest_mixture_of_other_formulas": [{"formula": "Ir2TiAl", "space_group": "I4/mmm", "share_of_atoms": 0.5, "formation_energy_eV_per_atom": -1.078, "structure_is_from": "OQMD"}, {"formula": "Ni2MnAl", "space_group": "I4/mmm", "share_of_atoms": 0.5, "formation_energy_eV_per_atom": -0.505, "structure_is_by_analogy": true}], "energy_above_that_mixture_meV_per_atom": 33}, "structure": {"cell": {"a": 4.075, "c": 6.388}, "sites": [["Ti", "1a", 0, 0, 0], ["Mn", "1c", 0.5, 0.5, 0.5], ["Ni", "2g", 0, 0.5, 0.2576], ["Ir", "2g", 0, 0.5, 0.7557], ["Al", "1b", 0.5, 0.5, 0], ["Al", "1d", 0, 0, 0.5]], "relaxed_in": "r²SCAN", "before_relaxation": {"source": "a calculated one from the Open Quantum Materials Database", "space_group": "P-4m2", "cell": {"a": 4.164, "c": 6.164}, "sites": [["Ti", "1a", 0, 0, 0], ["Mn", "1c", 0.5, 0.5, 0.5], ["Ni", "2g", 0, 0.5, 0.2575], ["Ir", "2g", 0, 0.5, 0.7539], ["Al", "1b", 0.5, 0.5, 0], ["Al", "1d", 0, 0, 0.5]]}}, "notes_on_the_results": {"notes": ["DFT reaches this structure both by itself and after a learned potential has taken the relaxation's first steps. No distortion of lower symmetry was looked for, except any that an order of spins or orbitals brings, so the crystal may be unstable against one.", "The formation energy is relative to ω-Ti (lower in r²SCAN than its usual form), antiferromagnetic δ-Mn (lower in r²SCAN than its usual form), ferromagnetic fcc Ni, fcc Ir and fcc Al.", "The magnetic order is undecided, since the lowest states are too close to rank with confidence."]}, "run_times": {"relaxation_and_ground_state": ["The learned potential PET-OMat, first guess at the structure, which DFT may not use (8 atoms): 10 s on 4 vCPUs (AMD EPYC).", "r²SCAN single point, 12 runs (spin-polarised): from 12 s (8 atoms, 96 k-points) to 40 s (16 atoms, 196 k-points, light settings) on 4 vCPUs (AMD EPYC), summing to 5.2 min.", "r²SCAN single point, 5 runs (spin-polarised): from 11 s (16 atoms, 250 k-points, light settings) to 66 s (32 atoms, 200 k-points) on 16 vCPUs (AMD EPYC), summing to 2.5 min.", "r²SCAN relaxation, 4 runs (spin-polarised): from 21 s (8 atoms, 800 k-points, 5 steps) to 84 s (32 atoms, 98 k-points, 7 steps) on 16 vCPUs (AMD EPYC), summing to 3.2 min.", "r²SCAN relaxation (8 atoms, 150 k-points, spin-polarised, 5 steps): 22 s on 4 vCPUs (AMD EPYC).", "r²SCAN single point with band energies (8 atoms, 800 k-points, bands at 193 k-points, spin-polarised): 20 s on 16 vCPUs (AMD EPYC).", "r²SCAN single point with density of states (8 atoms, 245 k-points, 1,960-point k-mesh for the density of states, spin-polarised): 13 s on 16 vCPUs (AMD EPYC).", "r²SCAN+SOC single point with density of states (8 atoms, 245 k-points, 1,960-point k-mesh for the density of states): 32 s on 16 vCPUs (AMD EPYC).", "Together these used 2.2 vCPU-hours."]}}